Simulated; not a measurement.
{"formula": "La2NiZn3Ge4", "space_group": "P-4m2", "property": "relaxed structure and formation energy", "method": {"name": "r²SCAN", "program": "dft", "known_error": "On alloys and other crystals with few anions or none in our tests, it missed measured formation enthalpies by 0.05 eV per atom and volumes by 1.5% on average. Its competing phases and elements may have used any of our builds. Put on one zero, their energies agreed within 0.13 meV per atom in nine of ten, but about one magnetic run in fifty ended in another state."}, "notes": ["A learned potential took the relaxation's first steps, and DFT finished it. No distortion of lower symmetry was looked for, except any that an order of spins or orbitals brings, so the crystal may be unstable against one.", "The hull is built from a list of measured and predicted phases of these elements, in the same method. Most of those were relaxed by a learned potential and then loosely by DFT, which in a few left the potential's cell as it was.", "In our tests the cohesive energies of 22 transition metals missed by 0.4 eV per atom on average, and a compound carries its elements' errors in proportion.", "The states at the Fermi level are averaged over about 0.1 eV.", "A label such as Zn1 counts that element's sites, in the structure's order.", "Our list of phases has no other structure of this formula, so none was compared."], "structure": {"cell": {"a": 4.328, "c": 10.145}, "sites": [["La", "2g", 0, 0.5, 0.2399], ["Ni", "1a", 0, 0, 0], ["Zn", "1b", 0.5, 0.5, 0], ["Zn", "2g", 0, 0.5, 0.6347], ["Ge", "1c", 0.5, 0.5, 0.5], ["Ge", "1d", 0, 0, 0.5], ["Ge", "2g", 0, 0.5, 0.8774]], "relaxed_in": "r²SCAN", "before_relaxation": {"source": "a calculated one from the Alexandria database", "space_group": "P-4m2", "cell": {"a": 4.308, "c": 10.441}, "sites": [["La", "2g", 0, 0.5, 0.2381], ["Ni", "1a", 0, 0, 0], ["Zn", "1b", 0.5, 0.5, 0], ["Zn", "2g", 0, 0.5, 0.6387], ["Ge", "1c", 0.5, 0.5, 0.5], ["Ge", "1d", 0, 0, 0.5], ["Ge", "2g", 0, 0.5, 0.8764]]}}, "values": {"formation_energy_eV_per_atom": -0.553, "energy_above_hull_meV_per_atom": 63, "cohesive_energy_eV_per_atom": 3.8, "band_gap_eV": 0.0, "states_at_fermi_level_per_eV_per_atom": 0.33, "unenhanced_sommerfeld_coefficient_mJ_per_K2_per_mol_of_atoms": 0.77, "density_g_per_cm3": 7.19, "volume_Å3_per_atom": 19.0, "magnetic_order": "none", "dimensions_of_bonding": 3, "is_polar": false, "nearest_neighbours_Å": {"Zn–Ge": 2.46, "Ni–Ge": 2.5, "La–Ni": 3.26}, "neighbours": {"La": "2 Ni at 3.26 Å, 6 Zn (2 at 3.26 and 4 at 3.31 Å) and 8 Ge (4 at 3.28 and 4 at 3.41 Å) [1 more Ge at 3.68 Å]", "Ni": "4 Ge at 2.50 Å, 4 Zn at 3.06 Å and 4 La at 3.26 Å", "Zn1": "4 Ge at 2.50 Å, 4 Ni at 3.06 Å and 4 La at 3.26 Å", "Zn2": "5 Ge (1 at 2.46 and 4 at 2.56 Å) and 4 La at 3.31 Å", "Ge1 and Ge2": "4 Zn at 2.56 Å, 4 Ge at 3.06 Å and 4 La at 3.41 Å [distorted cuboctahedron]", "Ge3": "3 Zn (1 at 2.46 and 2 at 2.50 Å), 2 Ni at 2.50 Å and 4 La at 3.28 Å [1 more La at 3.68 Å]"}, "lowest_mixture_of_other_formulas": [{"formula": "LaNiZnGe2", "space_group": "P4/nmm", "share_of_atoms": 0.5, "formation_energy_eV_per_atom": -0.695, "structure_is_by_analogy": true}, {"formula": "La2Zn6Ge3", "space_group": "P-62m", "share_of_atoms": 0.2, "formation_energy_eV_per_atom": -0.513, "structure_is_from": "the Materials Project"}, {"formula": "La2Zn3Ge6", "space_group": "Cmcm", "share_of_atoms": 0.2, "formation_energy_eV_per_atom": -0.484, "structure_is_from": "the Materials Project"}, {"formula": "La3Zn4Ge4", "space_group": "Immm", "share_of_atoms": 0.1, "formation_energy_eV_per_atom": -0.694, "structure_is_from": "OQMD"}], "energy_above_that_mixture_meV_per_atom": 63}, "notes_on_the_results": {"notes": ["The formation energy is relative to double hcp La, ferromagnetic fcc Ni, hcp Zn and diamond Ge.", "No lower state came from starting with parallel or opposed spins."]}, "run_times": {"relaxation_and_ground_state": ["The learned potential PET-OMat, first guess at the structure, which DFT may not use (10 atoms): 12 s on 4 vCPUs (AMD EPYC).", "r²SCAN single point, 9 runs (10 atoms): from 12 s (192 k-points, light settings) to 29 s (486 k-points) on 4 vCPUs (AMD EPYC), summing to 2.7 min.", "r²SCAN single point, 3 runs (20 atoms, spin-polarised, light settings): from 12 s (100 k-points) to 21 s (128 k-points) on 16 vCPUs (AMD EPYC), summing to 48 s.", "r²SCAN relaxation (10 atoms, 196 k-points, 4 steps): 24 s on 4 vCPUs (AMD EPYC).", "r²SCAN single point with band energies (10 atoms, 256 k-points, bands at 126 k-points): 14 s on 16 vCPUs (AMD EPYC).", "Together these used 30 vCPU-minutes."]}}